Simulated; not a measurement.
{"formula": "FeNi2Pd9", "space_group": "P4/mmm", "property": "Bader charges", "method": {"name": "r²SCAN, with Bader's analysis of the density", "program": "our DFT code", "known_error": "In our tests on over 100 crystals, our DFT code's and VASP's mean charges of an element differed by 0.01 e in the median, and by about 0.3 e at most, in perchlorates, where our DFT code's match a calculation with all the electrons."}, "notes": ["Sites are numbered by element in the order of the structure's list, and are given only where an element's atoms differ by 0.05 e or more.", "A Bader charge is not an oxidation state: in a salt it's usually smaller, and in an alloy it also counts how the atoms share the space.", "Our own script averages the atoms' charges, and gives any maximum of the density on a bond between two like atoms of a non-metal or metalloid to those atoms.", "Electrons between the atoms, as in an electride, count as an atom's unless the density has a maximum there.", "The remaining notes are on the crystal's structure and ground state.", "r²SCAN puts the magnetic metals Cr, Fe and Co too low in energy beside many of their compounds, so one that has been made can seem unstable, most of all where that element is among its competing phases.", "r²SCAN can give a metal moments that are too large, or that the real one lacks, and can choose the wrong order."], "values": {"mean_charges_e": {"Fe": 0.86, "Ni": 0.35, "Pd": -0.17}, "charges_of_unlike_sites_e": {"Pd1": -0.26, "Pd2": -0.12, "Pd3": -0.13, "Pd4": -0.2}, "mean_basin_volumes_Å3": {"Fe": 10.6, "Ni": 11.2, "Pd": 15.2}}, "structure": {"cell": {"a": 3.839, "c": 11.502}, "sites": [["Fe", "1a", 0, 0, 0], ["Ni", "2g", 0, 0, 0.3367], ["Pd", "1c", 0.5, 0.5, 0], ["Pd", "2e", 0, 0.5, 0.5], ["Pd", "2h", 0.5, 0.5, 0.3334], ["Pd", "4i", 0, 0.5, 0.1667]], "relaxed_in": "r²SCAN", "starting_structure": "a calculated one from the Alexandria database"}, "ground_state": {"method": "r²SCAN", "program": "our DFT code", "energy_above_hull_meV_per_atom": 47, "magnetic_order": "ferromagnetic"}, "run_times": {"this_property": ["Our DFT code, r²SCAN single point with Bader charges (12 atoms, 486 k-points, spin-polarised): 36 s on 16 vCPUs (AMD EPYC)."]}}